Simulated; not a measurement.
{"formula": "Hf3Ni2IrGa3", "space_group": "P-62m", "property": "Bader charges", "method": {"name": "r²SCAN, with Bader's analysis of the density", "program": "our DFT code", "known_error": "In our tests on over 100 crystals, our DFT code's and VASP's mean charges of an element differed by 0.01 e in the median, and by about 0.3 e at most, in perchlorates, where our DFT code's match a calculation with all the electrons."}, "notes": ["A Bader charge is not an oxidation state: in a salt it's usually smaller, and in an alloy it also counts how the atoms share the space.", "Our own script averages the atoms' charges, and gives any maximum of the density on a bond between two like atoms of a non-metal or metalloid to those atoms.", "Electrons between the atoms, as in an electride, count as an atom's unless the density has a maximum there.", "The values leave out spin–orbit coupling."], "structure": {"cell": {"a": 6.949, "c": 3.406}, "sites": [["Hf", "3f", 0.3992, 0, 0], ["Ni", "2d", "1/3", "2/3", 0.5], ["Ir", "1a", 0, 0, 0], ["Ga", "3g", 0.7235, 0, 0.5]], "relaxed_in": "r²SCAN", "starting_structure": "a calculated one from the Open Quantum Materials Database"}, "values": {"mean_charges_e": {"Hf": 1.64, "Ni": -1.37, "Ir": -1.63, "Ga": -0.19}, "mean_basin_volumes_Å3": {"Hf": 13.7, "Ni": 17.2, "Ir": 21.3, "Ga": 15.1}}, "ground_state": {"method": "r²SCAN", "program": "our DFT code", "energy_above_hull_meV_per_atom": 58, "magnetic_order": "none"}, "run_times": {"this_property": ["Our DFT code, r²SCAN single point with Bader charges (9 atoms, 735 k-points): 53 s on 4 vCPUs (AMD EPYC)."]}}